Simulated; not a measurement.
{"formula": "BaIr2Ge2", "space_group": "Fddd", "property": "electric field gradients and quadrupole couplings", "method": {"name": "r²SCAN", "program": "dft", "known_error": "These runs use's own PAW data, which differ from the ground state's."}, "notes": ["The gradients are for atoms at rest. Vzz is the tensor's principal value of largest size. A coupling is the size of eQVzz/h, for the isotope's tabulated quadrupole moment Q (Stone, IAEA, INDC(NDS)-0833, 2021).", "Spin–orbit coupling is left out, which can move the gradients at and beside Ir. In our tests it moved some heavy elements' by next to nothing, and Bi's in Bi₂Se₃ by over half."], "caution": "Some of these results are doubtful; see the notes after them.", "values": {"sites": {"Ba": {"Vzz_1e21_V_per_m2": 10.5, "asymmetry": 0.71, "isotope": "137Ba", "quadrupole_coupling_size_MHz": 60.2, "highest_NQR_line_MHz": 32.5}, "Ir": {"Vzz_1e21_V_per_m2": -9.97, "asymmetry": 0.77, "Vzz_axis": "along c", "isotope": "191Ir", "quadrupole_coupling_size_MHz": 197, "highest_NQR_line_MHz": 108}, "Ge": {"Vzz_1e21_V_per_m2": 14.4, "asymmetry": 0.5, "isotope": "73Ge", "quadrupole_coupling_size_MHz": 68.4, "highest_NQR_line_MHz": 11.2}}}, "structure": {"origin_choice": 2, "cell": {"a": 6.454, "b": 10.559, "c": 12.738}, "sites": [["Ba", "8a", 0.125, 0.125, 0.125], ["Ir", "16g", 0.125, 0.125, 0.5061], ["Ge", "16f", 0.125, 0.4425, 0.125]], "relaxed_in": "r²SCAN", "starting_structure": "a calculated one from the Alexandria database"}, "ground_state": {"method": "r²SCAN", "program": "dft", "energy_above_hull_meV_per_atom": 44, "magnetic_order": "none"}, "notes_on_the_results": {"notes": ["By Löwdin's projections in the DFT code, Ir's d orbitals hold 8.10 electrons, and dxy + dx²−y² − (dxz + dyz)/2 − dz² is +0.13, with z along the axis of Vzz. These counts move charge from anions to cations, so they compare only between sites with like neighbours, and to about 0.03 electron. A positive imbalance makes Vzz more positive, but uneven p orbitals, which aren't counted, often outweigh it.", "The gradient at Ir is less sure than the known error says.", "At Ba and Ge, a coarser mesh of k-points may change the gradient by up to a quarter, or by 0.04 × 10²¹ V/m² where it is small.", "The remaining notes are on the crystal's structure and ground state.", "The crystal lies 44 meV per atom above another structure of this formula, one built by analogy with a form of BaIr₂Si₂, in space group P2_1/c."]}, "run_times": {"this_property": ["r²SCAN single point with electric field gradients (10 atoms, 1,920 k-points): 2.2 min on 4 vCPUs (Intel Xeon).", "r²SCAN single point with electric field gradients on a coarser k-mesh as a check (10 atoms, 864 k-points): 94 s on 4 vCPUs (Intel Xeon).", "r²SCAN single point (10 atoms, 384 k-points): 46 s on 4 vCPUs (Intel Xeon).", "Together these used 18 vCPU-minutes."]}}